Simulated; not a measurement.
{"formula": "InV9S12", "space_group": "R-3", "property": "refractive index and optical absorption", "method": {"name": "r²SCAN by independent particles, moved to HSE06's gap, without excitons, local fields, phonons or spin–orbit coupling", "program": "dft", "known_error": "We have no test on magnets, and in our tests on 54 other crystals with direct gaps over 1.2 eV, it missed the refractive index measured below the gap by 3% on average."}, "notes": ["Spin–orbit coupling, which is left out, may change the gap and this spectrum.", "HSE06 can open a false gap in a magnetic chalcogenide, pnictide or intermetallic compound of V, Cr, Fe, Co or Ni that is really a metal, or make a real gap far too wide: in one of our tests three times the measured one.", "The onsets share the error of HSE06's gap. In our tests on 44 magnetic insulators of 3d metals, HSE06 missed the measured gap, mostly an edge of absorption, by 0.7 eV on average, and was usually too wide.", "Coordinates of k are in the reciprocal axes of the conventional cell.", "The remaining notes are on the crystal's structure and ground state.", "A non-collinear magnetic order, of which none was calculated, may be lower.", "r²SCAN can choose the wrong magnetic order, or give one to a crystal that really has none."], "caution": "Some of these results are doubtful; see the notes after them.", "structure": {"cell": {"a": 16.081, "c": 10.44}, "sites": [["In", "3a", 0, 0, 0], ["In", "3b", 0, 0, 0.5], ["V", "18f", 0.0497, 0.4584, 0.0847], ["V", "18f", 0.0545, 0.4595, 0.413], ["V", "18f", 0.0557, 0.4623, 0.7534], ["S", "18f", -0.0015, 0.6674, 0.0827], ["S", "18f", 0.0882, 0.8658, 0.5812], ["S", "18f", 0.0891, 0.8685, 0.9161], ["S", "18f", 0.0879, 0.8694, 0.2529]], "relaxed_in": "r²SCAN", "starting_structure": "a calculated one from the Alexandria database"}, "values": {"refractive_index_at_long_wavelengths": 3.71, "electronic_permittivity": 13.8, "refractive_index_at_589_nm": 3.56, "refractive_index_at_589_nm_by_polarisation": {"across c": 3.45, "along c": 3.8}, "birefringence_at_long_wavelengths": 0.477, "birefringence_at_589_nm": 0.495, "abbe_number": null, "onset_of_direct_absorption_at_1_per_μm_eV": 1.06, "onset_above_band_gap_eV": 0.04, "onset_of_direct_absorption_at_10_per_μm_eV": 1.17, "direct_absorption_at_589_nm_per_μm": 27, "efficiency_of_an_ideal_solar_cell_0.5_μm_thick_by_direct_absorption_percent": 30.2}, "ground_state": {"method": "r²SCAN", "program": "dft", "energy_above_hull_meV_per_atom": 36, "magnetic_order": "antiferromagnetic", "kind_of_order_is_decided_in_this_method": false}, "notes_on_the_results": {"notes": ["Every transition is moved up by 0.86 eV, which makes the least direct gap 1.06 eV, as in HSE06. The band gap in HSE06 is 1.02 eV, and without phonons nothing is absorbed between the two. The calculated cell is nearly 3 copies of a smaller one, whose bands it folds together, so the least direct gap here may be an indirect gap of that smaller cell.", "The transition across r²SCAN's least direct gap, at the zone-boundary point k = (0.5, 0.5, 0) in this cell's folded zone, is weak: its Kane energy 2|p|²/m is 0.06 eV, as a mean over polarisations (0.07 across c and 0.05 along c). The first transition at that point whose mean Kane energy is 1 eV or more lies 2.85 eV higher.", "The polarisations' onsets lie close together: their spread, from where one reaches 1 per μm to where all do, is 0.08 eV.", "Up to 8 eV, the mean ε₂, smoothed by 0.1 eV, has peaks of 10 at 1.3 eV, 9.6 at 2.3 eV and 9.0 at 4.5 eV.", "Light of 589 nm lies above the direct gap, so the index there is the real part of a complex one, which we haven't tested and which can change fast with the wavelength. The mean index doesn't rise from 656 nm to 486, where it is 3.67 and 3.27, so it has no Abbe number.", "Sunlight (AM1.5G) offers 47.0 mA/cm² above the band gap of 1.02 eV, of which a film 500 nm thick on a mirror, with no reflection at its front, absorbs 45.0. With only the radiative loss of a perfect absorber with that gap, a film's efficiency would be 30.2%. That is as uncertain as the absorption near the edge.", "The shift exceeds the gap that it corrects, so the strength of the absorption near the edge is uncertain. Where that absorption is strong, the index is uncertain too, even at long wavelengths. In a magnet one shift for all transitions is crude, and those within an ion's own shell, which colour many such crystals, are missing. Its magnetic order, with its orbitals, has less symmetry than the given structure, and so adds to any difference between polarisations. Domains, or warmth, would average that part out.", "The order of its spins splits polarisations that the given structure makes alike, so the spread of the onsets is unsure, and the birefringence may owe something to that order.", "The remaining notes are on the crystal's structure and ground state.", "The magnetic order is undecided, since the lowest states are too close to rank with confidence.", "In its magnetic order, a distortion strains the crystal by up to 0.4% and shifts atoms by up to 0.08 Å, which is averaged out in the structure that is given.", "Calculated moments can open a gap as narrow as this crystal's in one that is really a metal, as r²SCAN's do in TaSe₂, though a real gap may also be wider."]}, "run_times": {"this_property": ["HSE06 single point with band energies (44 atoms, 8 k-points, bands at 4 k-points, spin-polarised): 3.6 min on 32 vCPUs (Intel Xeon).", "r²SCAN single point with independent-particle optics (44 atoms, 4×4×4 k-mesh, 446 bands, k·p interpolation between the k-points, spin-polarised): 18 min on 16 vCPUs (Intel Xeon).", "r²SCAN single point with independent-particle optics (44 atoms, 4×4×4 k-mesh, 1 k-point for the optics, 142 empty bands, spin-polarised): 19 min on 16 vCPUs (Intel Xeon).", "Together these used 12 vCPU-hours."]}}